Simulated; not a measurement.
{"formula": "NpBr3·6H2O", "space_group": "P2/c", "property": "Bader charges", "method": {"name": "r²SCAN+rVV10, with Bader's analysis of the density", "program": "our DFT code", "known_error": "In our tests on over 100 crystals, our DFT code's and VASP's mean charges of an element differed by 0.01 e in the median, and by about 0.3 e at most, in perchlorates, where our DFT code's match a calculation with all the electrons."}, "notes": ["A Bader charge is not an oxidation state: in a salt it's usually smaller, and in an alloy it also counts how the atoms share the space.", "Our own script averages the atoms' charges, and gives any maximum of the density on a bond between two like atoms of a non-metal or metalloid to those atoms.", "The values leave out spin–orbit coupling.", "The remaining notes are on the crystal's structure and ground state.", "A partly filled 5f shell has several states in r²SCAN, and a calculation can end in one that is up to 0.1 eV per atom above the lowest, with another gap and another ranking of the magnetic orders.", "The ground state's moments on neptunium are the spins alone, without the orbital moments that spin–orbit coupling brings. The real moments on neptunium, and their order, may be quite different, or they may vanish.", "r²SCAN puts the filled 5f levels of neptunium too high and the empty ones too low, so the real gap may be much wider than r²SCAN's, as it was by 1.5 to 2 eV in our tests of three dioxides.", "With spin–orbit coupling a gap in r²SCAN+rVV10 is usually too narrow, so it needn't be nearer the real one than the gap without.", "r²SCAN+rVV10 can choose the wrong magnetic order, or give one to a crystal that really has none."], "caution": "The crystal's structure or ground state is in some doubt; see the notes after the results.", "values": {"mean_charges_e": {"Np": 2.26, "O": -1.24, "H": 0.61, "Br": -0.71}, "mean_basin_volumes_Å3": {"Np": 19.0, "O": 17.7, "H": 2.2, "Br": 40.3}}, "structure": {"cell": {"a": 8.144, "b": 6.73, "c": 12.485, "beta": 126.85}, "sites": [["Np", "2e", 0, 0.1586, 0.25], ["O", "4g", 0.0564, 0.4278, 0.1427], ["O", "4g", 0.2763, 0.067, 0.2292], ["O", "4g", 0.3247, 0.3224, 0.4334], ["H", "4g", 0.0291, 0.4525, 0.8891], ["H", "4g", 0.1942, 0.475, 0.179], ["H", "4g", 0.2617, 0.1016, 0.1476], ["H", "4g", 0.3405, 0.0638, 0.7542], ["H", "4g", 0.362, 0.3487, 0.5224], ["H", "4g", 0.4511, 0.2729, 0.4504], ["Br", "2f", 0.5, 0.6343, 0.25], ["Br", "4g", 0.2147, 0.1665, 0.9524]], "relaxed_in": "r²SCAN+rVV10", "starting_structure": "a guess, made by putting other elements into another crystal's structure, and relaxing or resizing it with learned potentials"}, "ground_state": {"method": "r²SCAN+rVV10", "program": "our DFT code", "energy_above_hull_meV_per_atom": 0, "magnetic_order": "antiferromagnetic", "kind_of_order_is_decided_in_this_method": false}, "notes_on_the_results": {"notes": ["The remaining notes are on the crystal's structure and ground state.", "The magnetic order is undecided, since the orders that were compared may have ended in different structures or states.", "Against the structure on which the magnetic orders were first compared, the lowest one's relaxation shifts atoms by up to 0.09 Å.", "The ground state's band edges weren't searched for again with spin–orbit coupling, so its gap with that may be too wide."]}, "run_times": {"this_property": ["Our DFT code, r²SCAN+rVV10 single point with Bader charges, with its SCF unconverged (88 atoms, 36 k-points, spin-polarised): 23 min on 16 vCPUs (Intel Xeon).", "Our DFT code, r²SCAN+rVV10 single point with Bader charges (88 atoms, 36 k-points, spin-polarised): 14 min on 32 vCPUs (Intel Xeon).", "Together these used 14 vCPU-hours."]}}